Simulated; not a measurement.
{"formula": "Ga2V4O9", "space_group": "C2/c", "property": "refractive index and optical absorption", "method": {"name": "r²SCAN+U by independent particles, moved to HSE06's gap, without excitons, local fields, phonons or spin–orbit coupling", "program": "dft", "known_error": "We have no test on magnets, and in our tests on 54 other crystals with direct gaps over 1.2 eV, it missed the refractive index measured below the gap by 3% on average."}, "notes": ["HSE06 can hold up moments and open a false gap in a compound that is really a metal, as many with one d electron or a mixed valence are.", "The onsets share the error of HSE06's gap. In our tests on seven magnetic oxides of Ti or V, HSE06's gap was 0.9 to 2.2 eV wider than the measured one.", "The remaining notes are on the crystal's structure and ground state.", "In our tests on oxides, the gap in r²SCAN with a U missed measured ones by 0.5 eV on average, and was about as often too wide as too narrow.", "r²SCAN+U can choose the wrong magnetic order, or give one to a crystal that really has none.", "With a U, an order of the d orbitals can distort a crystal far more than it really does."], "caution": "Some of these results are doubtful; see the notes after them.", "structure": {"cell": {"a": 8.75, "b": 5.021, "c": 13.68, "beta": 90.66}, "sites": [["Ga", "8f", 0.0005, 0.0048, 0.1468], ["V", "8f", 0.1652, 0.4918, 0.8135], ["V", "8f", 0.1646, 0.4995, 0.517], ["O", "4e", 0, 0.3004, 0.25], ["O", "8f", 0.0105, 0.3384, 0.9156], ["O", "8f", 0.1514, 0.1473, 0.7529], ["O", "8f", 0.1656, 0.2014, 0.4157], ["O", "8f", 0.179, 0.1506, 0.0842]], "relaxed_in": "r²SCAN+U (U = 1 eV on V)", "starting_structure": "a calculated one from the Alexandria database"}, "values": {"refractive_index_at_long_wavelengths": 2.21, "electronic_permittivity": 4.9, "refractive_index_at_589_nm": 2.37, "refractive_index_at_589_nm_by_polarisation": {"along a": 2.26, "along c": 2.33, "along b": 2.51}, "birefringence_at_long_wavelengths": 0.122, "birefringence_at_589_nm": 0.251, "abbe_number": null, "onset_of_direct_absorption_at_1_per_μm_eV": 2.42, "onset_above_band_gap_eV": 0.02, "onset_of_direct_absorption_at_10_per_μm_eV": 2.7, "direct_absorption_at_589_nm_per_μm": 0, "efficiency_of_an_ideal_solar_cell_0.5_μm_thick_by_direct_absorption_percent": 13.9}, "ground_state": {"method": "r²SCAN+U", "program": "dft", "energy_above_hull_meV_per_atom": 34, "magnetic_order": "antiferromagnetic"}, "notes_on_the_results": {"notes": ["Every transition is moved up by 1.42 eV, which makes the least direct gap 2.42 eV, as in HSE06. That is also its band gap, to within 0.02 eV.", "The transition across r²SCAN+U's least direct gap is weak: its Kane energy 2|p|²/m is 0.02 eV, as a mean over polarisations. That is summed over the 2 transitions within about 0.03 eV of the lowest. No transition at that point up to 3.0 eV higher has a mean Kane energy of 1 eV.", "Some polarisation reaches 1 per μm at 2.42 eV, and at 2.71 eV all of them do, a spread of 0.30 eV. The first polarisation lies along b and the last at 3° from a, 90° apart.", "Up to 9 eV, the mean ε₂, smoothed, has peaks of 2.1 at 2.8 eV, 2.7 at 6.2 eV and 7.2 at 8.2 eV.", "The mean index rises by 0.2375 from 656 to 486 nm, for an Abbe number of 5.8, which doesn't count, since the crystal absorbs at or near those wavelengths.", "Sunlight (AM1.5G) offers 7.5 mA/cm² above the band gap of 2.40 eV, of which a film 500 nm thick on a mirror, with no reflection at its front, absorbs 7.2. With only the radiative loss of a perfect absorber with that gap, a film's efficiency would be 13.9%. That is as uncertain as the absorption near the edge.", "The shift exceeds the gap that it corrects, so the strength of the absorption near the edge is uncertain. Where that absorption is strong, the index is uncertain too, even at long wavelengths. In a magnet one shift for all transitions is crude, and those within an ion's own shell, which colour many such crystals, are missing.", "The remaining notes are on the crystal's structure and ground state.", "The crystal's relaxation began in space group P-3c1 with 30 atoms in the primitive cell, and didn't keep that symmetry.", "Against the structure on which the magnetic orders were first compared, the lowest one's relaxation shifts atoms by up to 0.05 Å."]}, "run_times": {"this_property": ["HSE06 single point with band energies (60 atoms, 12 k-points, bands at 8 k-points, spin-polarised): 2.4 min on 32 vCPUs (AMD EPYC).", "r²SCAN+U single point with independent-particle optics, 2 runs (60 atoms, 72 k-points, spin-polarised): 3.8 min (1 k-point for the optics, 152 empty bands) and 98 min (225 empty bands) on 16 vCPUs.", "Together these used 28 vCPU-hours."]}}